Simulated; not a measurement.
{"series": "CHOH* → CH* + OH*, on the clean faces of conductors", "what_changes": "the face", "about": "These values are gathered from the members' own records, and the series may have further members that aren't given here. A pair of members is compared in the methods that have both. The methods disagree on it if two put it in opposite orders, each by more than any stated margin, and it's otherwise too close to tell if one is within that margin. Signs are counted likewise. A percentage is null where the mean size is within the margin. Agreement between methods doesn't show that they're right.", "quantities": [{"quantity": "the reaction's energy, in eV", "methods_and_checks": ["Plane-wave PAW DFT. rev-vdW-DF2 made the structures and vibrations, from starts that learned potentials proposed, and r²SCAN+rVV10, optB88-vdW and RPBE are single points on those structures. optB88-vdW is close kin to rev-vdW-DF2, so their agreement shows little, and RPBE has no dispersion, so it binds large fragments too weakly. A star marks what is adsorbed. Each fragment is alone in its cell on a clean face, where a film that grows is crowded and rough. Energies are electronic, with no zero-point energy unless they say so. Against 9 binding energies of H, O and small molecules on Ru, Rh and Ir, derived from measurements, the mean absolute error was 0.33 eV (29% of the mean size) in rev-vdW-DF2, 0.49 (43%) in r²SCAN+rVV10, 0.33 (29%) in optB88-vdW and 0.29 (25%) in RPBE. In rev-vdW-DF2, all of them were too strong. RPBE's error is mostly that of NH₃ and two alkanes, which it binds too weakly or not at all. In rev-vdW-DF2, 7 differences between them of over 0.2 eV (0.61 on average) were 25% off, and 100% had the right sign. So rev-vdW-DF2 missed our pass mark (0.2 eV and 25%, with differences under 50% off and 85% right in sign). Trends between faces are barely tested. No measured case had a halogen, a precursor or a large ligand, or was on Mo or a compound."], "members": [{"member": "Al₃Sc(111)", "rev-vdW-DF2": -1.37, "r²SCAN+rVV10": -1.54, "optB88-vdW": -1.48, "RPBE": -1.16}, {"member": "Al₃Ta(110)", "rev-vdW-DF2": -1.8, "r²SCAN+rVV10": -1.85, "optB88-vdW": -1.89, "RPBE": -1.81}, {"member": "Al₃Ti(110)", "rev-vdW-DF2": -1.91, "r²SCAN+rVV10": -2.03, "optB88-vdW": -1.93, "RPBE": -1.83}, {"member": "C49-TiSi₂(021)", "rev-vdW-DF2": -2.17, "r²SCAN+rVV10": -2.44, "optB88-vdW": -2.16, "RPBE": -2.16}, {"member": "C54-TiSi₂(111)", "rev-vdW-DF2": -1.58, "r²SCAN+rVV10": -1.7, "optB88-vdW": -1.58, "RPBE": -1.47}, {"member": "C54-TiSi₂(131)", "rev-vdW-DF2": -1.68, "r²SCAN+rVV10": -1.81, "optB88-vdW": -1.81, "RPBE": -1.72}, {"member": "Co(0001)", "rev-vdW-DF2": -1.03, "r²SCAN+rVV10": -1.18, "optB88-vdW": -1.11, "RPBE": -0.82}, {"member": "CoAl(110)", "rev-vdW-DF2": -1.22, "r²SCAN+rVV10": -1.54, "optB88-vdW": -1.24, "RPBE": -1.05}, {"member": "CoSi(100)", "note": "OH* has a moment, but r²SCAN+rVV10 would make the whole slab a magnet. So that method ran without spin, and its energy includes rev-vdW-DF2's change with spin, of -0.00 eV.", "rev-vdW-DF2": -1.01, "r²SCAN+rVV10": -1.19, "optB88-vdW": -1.06, "RPBE": -0.91}, {"member": "CoSi₂(110)", "rev-vdW-DF2": -1.31, "r²SCAN+rVV10": -1.59, "optB88-vdW": -1.31, "RPBE": -1.18}, {"member": "CoSi₂(111)", "rev-vdW-DF2": -0.37, "r²SCAN+rVV10": -0.53, "optB88-vdW": -0.39, "RPBE": -0.24}, {"member": "CsCl-type RuSi(110)", "rev-vdW-DF2": -0.5, "r²SCAN+rVV10": -0.54, "optB88-vdW": -0.67, "RPBE": -0.35}, {"member": "Cu(111)", "rev-vdW-DF2": -0.14, "r²SCAN+rVV10": -0.48, "optB88-vdW": -0.15, "RPBE": 0.12}, {"member": "D0₂₃-ZrAl₃(110)", "rev-vdW-DF2": -2.23, "r²SCAN+rVV10": -2.55, "optB88-vdW": -2.29, "RPBE": -1.99}, {"member": "HfN(100)", "rev-vdW-DF2": -1.52, "r²SCAN+rVV10": -1.74, "optB88-vdW": -1.5, "RPBE": -1.49}, {"member": "HfSi(210)", "rev-vdW-DF2": -1.35, "r²SCAN+rVV10": -1.4, "optB88-vdW": -1.45, "RPBE": -1.47}, {"member": "Ir(100)", "rev-vdW-DF2": -0.84, "r²SCAN+rVV10": -1.03, "optB88-vdW": -0.79, "RPBE": -0.69}, {"member": "Ir(111)", "rev-vdW-DF2": -0.32, "r²SCAN+rVV10": -0.46, "optB88-vdW": -0.25, "RPBE": -0.06}, {"member": "Ir(211)", "rev-vdW-DF2": -0.69, "r²SCAN+rVV10": -0.84, "optB88-vdW": -0.66, "RPBE": -0.58}, {"member": "IrAl(110)", "rev-vdW-DF2": -0.18, "r²SCAN+rVV10": -0.28, "optB88-vdW": -0.2, "RPBE": 0.07}, {"member": "IrSi(011)", "rev-vdW-DF2": -0.74, "r²SCAN+rVV10": -0.92, "optB88-vdW": -0.76, "RPBE": -0.73}, {"member": "MnP-type RhSi(011)", "rev-vdW-DF2": -0.78, "r²SCAN+rVV10": -0.94, "optB88-vdW": -0.77, "RPBE": -0.81}, {"member": "Mo(110)", "rev-vdW-DF2": -2.2, "r²SCAN+rVV10": -2.42, "optB88-vdW": -2.26, "RPBE": -2.09}, {"member": "Mo(111)", "rev-vdW-DF2": -1.75, "r²SCAN+rVV10": -1.91, "optB88-vdW": -1.74, "RPBE": -1.63}, {"member": "Mo(321)", "rev-vdW-DF2": -2.31, "r²SCAN+rVV10": -2.56, "optB88-vdW": -2.32, "RPBE": -2.33}, {"member": "Mo₃Si(110)", "rev-vdW-DF2": -0.97, "r²SCAN+rVV10": -0.97, "optB88-vdW": -0.98, "RPBE": -1.09}, {"member": "Mo₅Si₃(110)", "rev-vdW-DF2": -1.46, "r²SCAN+rVV10": -1.6, "optB88-vdW": -1.51, "RPBE": -1.49}, {"member": "NbSi₂(10-12)", "note": "CHOH* moves an atom of the slab by 1.11 Å, so it doesn't simply lie on the face as that was cut.", "rev-vdW-DF2": -1.91, "r²SCAN+rVV10": -2.12, "optB88-vdW": -1.91, "RPBE": -1.94}, {"member": "Ni(111)", "rev-vdW-DF2": -0.78, "r²SCAN+rVV10": -1.1, "optB88-vdW": -0.85, "RPBE": -0.59}, {"member": "NiAl(100)", "rev-vdW-DF2": -2.07, "r²SCAN+rVV10": -2.22, "optB88-vdW": -2.13, "RPBE": -2.13}, {"member": "NiAl(110)", "rev-vdW-DF2": -1.21, "r²SCAN+rVV10": -1.3, "optB88-vdW": -1.23, "RPBE": -1.13}, {"member": "NiSi(010)", "rev-vdW-DF2": -1.35, "r²SCAN+rVV10": -1.51, "optB88-vdW": -1.38, "RPBE": -1.36}, {"member": "NiSi(111)", "rev-vdW-DF2": -1.66, "r²SCAN+rVV10": -1.78, "optB88-vdW": -1.7, "RPBE": -1.74}, {"member": "NiSi₂(111)", "rev-vdW-DF2": -1.2, "r²SCAN+rVV10": -1.24, "optB88-vdW": -1.3, "RPBE": -1.22}, {"member": "Ni₂Al₃(10-11)", "rev-vdW-DF2": -2.78, "r²SCAN+rVV10": -3.12, "optB88-vdW": -2.81, "RPBE": -2.73}, {"member": "Pt(111)", "rev-vdW-DF2": 0.23, "r²SCAN+rVV10": 0.03, "optB88-vdW": 0.27, "RPBE": 0.41}, {"member": "PtSi(011)", "note": "CH* moves an atom of the slab by 0.8 Å, so it doesn't simply lie on the face as that was cut.", "rev-vdW-DF2": -0.97, "r²SCAN+rVV10": -1.21, "optB88-vdW": -1.04, "RPBE": -0.95}, {"member": "Rh(100)", "rev-vdW-DF2": -0.92, "r²SCAN+rVV10": -1.12, "optB88-vdW": -0.88, "RPBE": -0.76}, {"member": "Rh(111)", "rev-vdW-DF2": -0.63, "r²SCAN+rVV10": -0.86, "optB88-vdW": -0.6, "RPBE": -0.36}, {"member": "Rh(211)", "rev-vdW-DF2": -0.8, "r²SCAN+rVV10": -1.01, "optB88-vdW": -0.72, "RPBE": -0.57}, {"member": "RhAl(110)", "rev-vdW-DF2": -0.53, "r²SCAN+rVV10": -0.67, "optB88-vdW": -0.65, "RPBE": -0.19}, {"member": "Ru(0001)", "rev-vdW-DF2": -1.23, "r²SCAN+rVV10": -1.39, "optB88-vdW": -1.22, "RPBE": -1.09}, {"member": "Ru(10-11)", "rev-vdW-DF2": -1.75, "r²SCAN+rVV10": -1.94, "optB88-vdW": -1.69, "RPBE": -1.56}, {"member": "Ru(10-15)", "rev-vdW-DF2": -1.47, "r²SCAN+rVV10": -1.65, "optB88-vdW": -1.4, "RPBE": -1.28}, {"member": "RuAl(100)", "rev-vdW-DF2": -1.39, "r²SCAN+rVV10": -1.32, "optB88-vdW": -1.45, "RPBE": -1.52}, {"member": "RuAl(110)", "rev-vdW-DF2": -1.14, "r²SCAN+rVV10": -1.25, "optB88-vdW": -1.16, "RPBE": -1.01}, {"member": "ScSi(010)", "rev-vdW-DF2": -2.11, "r²SCAN+rVV10": -2.28, "optB88-vdW": -2.2, "RPBE": -2.14}, {"member": "TaSi₂(10-12)", "note": "CHOH* moves an atom of the slab by 1.13 Å, so it doesn't simply lie on the face as that was cut.", "rev-vdW-DF2": -1.78, "r²SCAN+rVV10": -1.99, "optB88-vdW": -1.79, "RPBE": -1.8}, {"member": "TiN(100)", "rev-vdW-DF2": -0.61, "r²SCAN+rVV10": -0.8, "optB88-vdW": -0.7, "RPBE": -0.72}, {"member": "Ti₅Si₃(0001)", "note": "CHOH* has no spin in r²SCAN+rVV10, which would make the slab a stronger magnet. Its energy includes rev-vdW-DF2's change with spin less the clean slab's, of -0.03 eV. CHOH* had the program's warning on its electronic state: unconfirmed state. CH* has no spin in r²SCAN+rVV10, which would make the slab a stronger magnet. Its energy includes rev-vdW-DF2's change with spin less the clean slab's, of -0.02 eV. CH* had the program's warning on its electronic state: unconfirmed state. OH* has no spin in r²SCAN+rVV10, which would make the slab a stronger magnet. Its energy includes rev-vdW-DF2's change with spin less the clean slab's, of -0.04 eV. OH* had the program's warning on its electronic state: unconfirmed state.", "rev-vdW-DF2": -2.4, "r²SCAN+rVV10": -2.54, "optB88-vdW": -2.43, "RPBE": -2.2}, {"member": "W(110)", "rev-vdW-DF2": -2.23, "r²SCAN+rVV10": -2.5, "optB88-vdW": -2.24, "RPBE": -2.12}, {"member": "ZrSi₂(021)", "rev-vdW-DF2": -2.05, "r²SCAN+rVV10": -2.26, "optB88-vdW": -2.07, "RPBE": -2.01}, {"member": "hexagonal MoSi₂(10-11)", "rev-vdW-DF2": -1.5, "r²SCAN+rVV10": -1.74, "optB88-vdW": -1.54, "RPBE": -1.18}, {"member": "tetragonal MoSi₂(110)", "rev-vdW-DF2": -2.0, "r²SCAN+rVV10": -2.2, "optB88-vdW": -2.02, "RPBE": -1.87}, {"member": "tetragonal MoSi₂(112)", "note": "CHOH* moves distant atoms of the slab by up to 0.43 Å, so its energy may include a change of the face itself. CH* moves distant atoms of the slab by up to 0.46 Å, so its energy may include a change of the face itself.", "rev-vdW-DF2": -1.89, "r²SCAN+rVV10": -2.07, "optB88-vdW": -1.96, "RPBE": -1.88}, {"member": "tetragonal WSi₂(112)", "note": "CHOH* moves distant atoms of the slab by up to 0.43 Å, so its energy may include a change of the face itself. CH* moves distant atoms of the slab by up to 0.43 Å, so its energy may include a change of the face itself.", "rev-vdW-DF2": -1.92, "r²SCAN+rVV10": -2.1, "optB88-vdW": -1.98, "RPBE": -1.92}, {"member": "β-Mo₂N(001)", "note": "CHOH* had the program's warning on its electronic state: density in vacuum.", "rev-vdW-DF2": -1.72, "r²SCAN+rVV10": -1.75, "optB88-vdW": -1.7, "RPBE": -1.69}, {"member": "γ-TiAl(110)", "rev-vdW-DF2": -2.08, "r²SCAN+rVV10": -2.22, "optB88-vdW": -2.17, "RPBE": -2.05}, {"member": "δ-Ni₂Si(100)", "rev-vdW-DF2": -0.72, "r²SCAN+rVV10": -0.92, "optB88-vdW": -0.71, "RPBE": -0.49}, {"member": "ε-TaN(10-11)", "rev-vdW-DF2": -2.33, "r²SCAN+rVV10": -2.54, "optB88-vdW": -2.37, "RPBE": -2.23}, {"member": "η₂-CuAl(001)", "rev-vdW-DF2": -1.46, "r²SCAN+rVV10": -1.64, "optB88-vdW": -1.49, "RPBE": -1.45}, {"member": "θ-CuAl₂(001)", "rev-vdW-DF2": -1.66, "r²SCAN+rVV10": -1.81, "optB88-vdW": -1.73, "RPBE": -1.67}, {"member": "θ-CuAl₂(101)", "rev-vdW-DF2": -1.36, "r²SCAN+rVV10": -1.53, "optB88-vdW": -1.42, "RPBE": -1.3}], "agreement": {"margin": 0.05, "all methods but RPBE": {"on_each_member's_sign": {"agree": 62, "disagree": 0, "too_close_to_tell": 1}, "on_each_pair's_order": {"agree": 1777, "disagree": 25, "too_close_to_tell": 151}}, "all methods": {"on_each_member's_sign": {"agree": 60, "disagree": 2, "too_close_to_tell": 1}, "on_each_pair's_order": {"agree": 1728, "disagree": 73, "too_close_to_tell": 152}}, "r²SCAN+rVV10 against rev-vdW-DF2": {"on_each_member's_sign": {"agree": 62, "disagree": 0, "too_close_to_tell": 1}, "on_each_pair's_order": {"agree": 1822, "disagree": 8, "too_close_to_tell": 123}, "mean_difference": -0.173, "mean_absolute_difference_as_percent_of_the_mean_size": 12.7, "mean_absolute_difference_in_changes_between_members_as_percent_of_their_mean_size": 11.7}, "optB88-vdW against rev-vdW-DF2": {"on_each_member's_sign": {"agree": 63, "disagree": 0}, "on_each_pair's_order": {"agree": 1826, "disagree": 5, "too_close_to_tell": 122}, "mean_difference": -0.0289, "mean_absolute_difference_as_percent_of_the_mean_size": 3.4, "mean_absolute_difference_in_changes_between_members_as_percent_of_their_mean_size": 7.9}, "RPBE against rev-vdW-DF2": {"on_each_member's_sign": {"agree": 61, "disagree": 2}, "on_each_pair's_order": {"agree": 1792, "disagree": 29, "too_close_to_tell": 132}, "mean_difference": 0.0859, "mean_absolute_difference_as_percent_of_the_mean_size": 8.2, "mean_absolute_difference_in_changes_between_members_as_percent_of_their_mean_size": 17.8}}}, {"quantity": "the barrier, as the rise from the reactants to the highest of them, the top and the products, in eV", "methods_and_checks": ["Plane-wave PAW DFT. rev-vdW-DF2 made the structures and vibrations, from starts that learned potentials proposed, and r²SCAN+rVV10, optB88-vdW and RPBE are single points on those structures. optB88-vdW is close kin to rev-vdW-DF2, so their agreement shows little, and RPBE has no dispersion, so it binds large fragments too weakly. A star marks what is adsorbed. Each fragment is alone in its cell on a clean face, where a film that grows is crowded and rough. Energies are electronic, with no zero-point energy unless they say so. Against 15 barriers of small molecules on Ru, Rh, Ir and NiAl, derived from measurements (three are those of functionals that match molecular beams, one of them RPBE), the mean absolute error was 0.41 eV (46% of the mean size) in rev-vdW-DF2, 0.50 (55%) in r²SCAN+rVV10, 0.35 (39%) in optB88-vdW and 0.16 (18%) in RPBE. On average rev-vdW-DF2 put the 7 from the gas 0.56 eV (77%) too low, the 5 splittings on the surface 0.29 eV (31%) too low and the 3 recombinations 0.28 eV (22%) too high. In rev-vdW-DF2, 29 differences between them of over 0.2 eV (0.87 on average) were 58% off, and 86% had the right sign. So rev-vdW-DF2 missed our pass mark (0.2 eV and 25%, with differences under 50% off and 85% right in sign). RPBE met it. Trends between faces are barely tested. No measured case had a halogen, a precursor or a large ligand, or was on Mo or a silicide."], "members": [{"member": "Al₃Sc(111)", "rev-vdW-DF2": 0.38, "r²SCAN+rVV10": 0.47, "optB88-vdW": 0.32, "RPBE": 0.41}, {"member": "Al₃Ta(110)", "rev-vdW-DF2": 0.05, "r²SCAN+rVV10": 0.07, "optB88-vdW": 0.02, "RPBE": 0.04}, {"member": "Al₃Ti(110)", "rev-vdW-DF2": 0.01, "r²SCAN+rVV10": 0.03, "optB88-vdW": 0.01, "RPBE": 0.01}, {"member": "C49-TiSi₂(021)", "rev-vdW-DF2": 0.66, "r²SCAN+rVV10": 0.66, "optB88-vdW": 0.68, "RPBE": 0.63}, {"member": "C54-TiSi₂(111)", "rev-vdW-DF2": 0.38, "r²SCAN+rVV10": 0.42, "optB88-vdW": 0.31, "RPBE": 0.36}, {"member": "C54-TiSi₂(131)", "rev-vdW-DF2": 0.2, "r²SCAN+rVV10": 0.25, "optB88-vdW": 0.16, "RPBE": 0.18}, {"member": "Co(0001)", "rev-vdW-DF2": 0.61, "r²SCAN+rVV10": 0.63, "optB88-vdW": 0.52, "RPBE": 0.65}, {"member": "CoAl(110)", "rev-vdW-DF2": 0.03, "r²SCAN+rVV10": 0.04, "optB88-vdW": 0.01, "RPBE": 0.02}, {"member": "CoSi(100)", "note": "OH* has a moment, but r²SCAN+rVV10 would make the whole slab a magnet. So that method ran without spin, and its energy includes rev-vdW-DF2's change with spin, of -0.00 eV.", "rev-vdW-DF2": 0.78, "r²SCAN+rVV10": 0.77, "optB88-vdW": 0.74, "RPBE": 0.88}, {"member": "CoSi₂(110)", "rev-vdW-DF2": 0.65, "r²SCAN+rVV10": 0.6, "optB88-vdW": 0.65, "RPBE": 0.84}, {"member": "CoSi₂(111)", "rev-vdW-DF2": 0.47, "r²SCAN+rVV10": 0.51, "optB88-vdW": 0.43, "RPBE": 0.57}, {"member": "CsCl-type RuSi(110)", "rev-vdW-DF2": 0.77, "r²SCAN+rVV10": 0.89, "optB88-vdW": 0.71, "RPBE": 0.93}, {"member": "Cu(111)", "rev-vdW-DF2": 0.98, "r²SCAN+rVV10": 0.84, "optB88-vdW": 0.97, "RPBE": 1.18}, {"member": "D0₂₃-ZrAl₃(110)", "rev-vdW-DF2": 0.17, "r²SCAN+rVV10": 0.12, "optB88-vdW": 0.15, "RPBE": 0.35}, {"member": "HfN(100)", "rev-vdW-DF2": 0.31, "r²SCAN+rVV10": 0.39, "optB88-vdW": 0.43, "RPBE": 0.48}, {"member": "HfSi(210)", "rev-vdW-DF2": 0.22, "r²SCAN+rVV10": 0.25, "optB88-vdW": 0.17, "RPBE": 0.18}, {"member": "Ir(100)", "rev-vdW-DF2": 0.45, "r²SCAN+rVV10": 0.36, "optB88-vdW": 0.44, "RPBE": 0.66}, {"member": "Ir(111)", "rev-vdW-DF2": 0.59, "r²SCAN+rVV10": 0.56, "optB88-vdW": 0.62, "RPBE": 0.78}, {"member": "Ir(211)", "rev-vdW-DF2": 0.88, "r²SCAN+rVV10": 0.82, "optB88-vdW": 0.87, "RPBE": 1.06}, {"member": "IrAl(110)", "rev-vdW-DF2": 0.45, "r²SCAN+rVV10": 0.51, "optB88-vdW": 0.4, "RPBE": 0.56}, {"member": "IrSi(011)", "rev-vdW-DF2": 0.08, "r²SCAN+rVV10": 0.08, "optB88-vdW": 0.05, "RPBE": 0.12}, {"member": "MnP-type RhSi(011)", "rev-vdW-DF2": 0.51, "r²SCAN+rVV10": 0.49, "optB88-vdW": 0.49, "RPBE": 0.61}, {"member": "Mo(110)", "rev-vdW-DF2": 0.19, "r²SCAN+rVV10": 0.21, "optB88-vdW": 0.16, "RPBE": 0.17}, {"member": "Mo(111)", "rev-vdW-DF2": 0.25, "r²SCAN+rVV10": 0.24, "optB88-vdW": 0.2, "RPBE": 0.25}, {"member": "Mo(321)", "rev-vdW-DF2": 0.25, "r²SCAN+rVV10": 0.16, "optB88-vdW": 0.24, "RPBE": 0.11}, {"member": "Mo₃Si(110)", "rev-vdW-DF2": 0.41, "r²SCAN+rVV10": 0.48, "optB88-vdW": 0.38, "RPBE": 0.4}, {"member": "Mo₅Si₃(110)", "rev-vdW-DF2": 0.05, "r²SCAN+rVV10": 0.04, "optB88-vdW": 0.02, "RPBE": 0.05}, {"member": "NbSi₂(10-12)", "note": "CHOH* moves an atom of the slab by 1.11 Å, so it doesn't simply lie on the face as that was cut.", "rev-vdW-DF2": 0.57, "r²SCAN+rVV10": 0.64, "optB88-vdW": 0.58, "RPBE": 0.46}, {"member": "Ni(111)", "rev-vdW-DF2": 0.69, "r²SCAN+rVV10": 0.65, "optB88-vdW": 0.61, "RPBE": 0.76}, {"member": "NiAl(100)", "rev-vdW-DF2": 0.06, "r²SCAN+rVV10": 0.03, "optB88-vdW": 0.05, "RPBE": 0.12}, {"member": "NiAl(110)", "rev-vdW-DF2": 0.25, "r²SCAN+rVV10": 0.22, "optB88-vdW": 0.29, "RPBE": 0.2}, {"member": "NiSi(010)", "rev-vdW-DF2": 0.3, "r²SCAN+rVV10": 0.31, "optB88-vdW": 0.3, "RPBE": 0.37}, {"member": "NiSi(111)", "rev-vdW-DF2": 0.09, "r²SCAN+rVV10": 0.09, "optB88-vdW": 0.06, "RPBE": 0.09}, {"member": "NiSi₂(111)", "rev-vdW-DF2": 0.67, "r²SCAN+rVV10": 0.71, "optB88-vdW": 0.64, "RPBE": 0.78}, {"member": "Ni₂Al₃(10-11)", "rev-vdW-DF2": 0.25, "r²SCAN+rVV10": 0.2, "optB88-vdW": 0.22, "RPBE": 0.3}, {"member": "Pt(111)", "rev-vdW-DF2": 1.1, "r²SCAN+rVV10": 1.04, "optB88-vdW": 1.11, "RPBE": 1.22}, {"member": "PtSi(011)", "note": "CH* moves an atom of the slab by 0.8 Å, so it doesn't simply lie on the face as that was cut.", "rev-vdW-DF2": 0.74, "r²SCAN+rVV10": 0.71, "optB88-vdW": 0.75, "RPBE": 0.88}, {"member": "Rh(100)", "rev-vdW-DF2": 0.44, "r²SCAN+rVV10": 0.34, "optB88-vdW": 0.41, "RPBE": 0.64}, {"member": "Rh(111)", "rev-vdW-DF2": 0.56, "r²SCAN+rVV10": 0.52, "optB88-vdW": 0.55, "RPBE": 0.66}, {"member": "Rh(211)", "rev-vdW-DF2": 0.98, "r²SCAN+rVV10": 0.92, "optB88-vdW": 0.98, "RPBE": 1.27}, {"member": "RhAl(110)", "rev-vdW-DF2": 0.32, "r²SCAN+rVV10": 0.34, "optB88-vdW": 0.27, "RPBE": 0.45}, {"member": "Ru(0001)", "rev-vdW-DF2": 0.36, "r²SCAN+rVV10": 0.38, "optB88-vdW": 0.33, "RPBE": 0.34}, {"member": "Ru(10-11)", "rev-vdW-DF2": 0.27, "r²SCAN+rVV10": 0.26, "optB88-vdW": 0.23, "RPBE": 0.39}, {"member": "Ru(10-15)", "rev-vdW-DF2": 0.48, "r²SCAN+rVV10": 0.41, "optB88-vdW": 0.5, "RPBE": 0.84}, {"member": "RuAl(100)", "rev-vdW-DF2": 0.04, "r²SCAN+rVV10": 0.07, "optB88-vdW": 0.02, "RPBE": 0.03}, {"member": "RuAl(110)", "rev-vdW-DF2": 0.03, "r²SCAN+rVV10": 0.03, "optB88-vdW": 0.01, "RPBE": 0.03}, {"member": "ScSi(010)", "rev-vdW-DF2": 0.12, "r²SCAN+rVV10": 0.13, "optB88-vdW": 0.09, "RPBE": 0.1}, {"member": "TaSi₂(10-12)", "note": "CHOH* moves an atom of the slab by 1.13 Å, so it doesn't simply lie on the face as that was cut.", "rev-vdW-DF2": 0.45, "r²SCAN+rVV10": 0.51, "optB88-vdW": 0.45, "RPBE": 0.32}, {"member": "TiN(100)", "rev-vdW-DF2": 0.32, "r²SCAN+rVV10": 0.32, "optB88-vdW": 0.27, "RPBE": 0.31}, {"member": "Ti₅Si₃(0001)", "note": "CHOH* has no spin in r²SCAN+rVV10, which would make the slab a stronger magnet. Its energy includes rev-vdW-DF2's change with spin less the clean slab's, of -0.03 eV. CHOH* had the program's warning on its electronic state: unconfirmed state. CH* has no spin in r²SCAN+rVV10, which would make the slab a stronger magnet. Its energy includes rev-vdW-DF2's change with spin less the clean slab's, of -0.02 eV. CH* had the program's warning on its electronic state: unconfirmed state. OH* has no spin in r²SCAN+rVV10, which would make the slab a stronger magnet. Its energy includes rev-vdW-DF2's change with spin less the clean slab's, of -0.04 eV. OH* had the program's warning on its electronic state: unconfirmed state. The top has no spin in r²SCAN+rVV10, which would make the slab a stronger magnet. Its energy includes rev-vdW-DF2's change with spin less the clean slab's, of -0.02 eV. The top had the program's warning on its electronic state: unconfirmed state.", "rev-vdW-DF2": 0.13, "r²SCAN+rVV10": 0.13, "optB88-vdW": 0.09, "RPBE": 0.11}, {"member": "W(110)", "rev-vdW-DF2": 0.04, "r²SCAN+rVV10": 0.05, "optB88-vdW": 0.0, "RPBE": 0.03}, {"member": "ZrSi₂(021)", "rev-vdW-DF2": 0.84, "r²SCAN+rVV10": 1.0, "optB88-vdW": 0.74, "RPBE": 0.88}, {"member": "hexagonal MoSi₂(10-11)", "rev-vdW-DF2": 0.36, "r²SCAN+rVV10": 0.38, "optB88-vdW": 0.31, "RPBE": 0.59}, {"member": "tetragonal MoSi₂(110)", "rev-vdW-DF2": 0.1, "r²SCAN+rVV10": 0.13, "optB88-vdW": 0.09, "RPBE": 0.1}, {"member": "tetragonal MoSi₂(112)", "note": "CHOH* moves distant atoms of the slab by up to 0.43 Å, so its energy may include a change of the face itself. CH* moves distant atoms of the slab by up to 0.46 Å, so its energy may include a change of the face itself.", "rev-vdW-DF2": 0.6, "r²SCAN+rVV10": 0.6, "optB88-vdW": 0.57, "RPBE": 0.72}, {"member": "tetragonal WSi₂(112)", "note": "CHOH* moves distant atoms of the slab by up to 0.43 Å, so its energy may include a change of the face itself. CH* moves distant atoms of the slab by up to 0.43 Å, so its energy may include a change of the face itself.", "rev-vdW-DF2": 0.53, "r²SCAN+rVV10": 0.54, "optB88-vdW": 0.51, "RPBE": 0.66}, {"member": "β-Mo₂N(001)", "note": "CHOH* had the program's warning on its electronic state: density in vacuum. On a rigid slab the saddle has no imaginary mode, so its lowest one is left out of the rates.", "rev-vdW-DF2": 0.19, "r²SCAN+rVV10": 0.22, "optB88-vdW": 0.23, "RPBE": 0.18}, {"member": "γ-TiAl(110)", "rev-vdW-DF2": 0.02, "r²SCAN+rVV10": 0.03, "optB88-vdW": 0.0, "RPBE": 0.02}, {"member": "δ-Ni₂Si(100)", "rev-vdW-DF2": 0.94, "r²SCAN+rVV10": 0.85, "optB88-vdW": 0.99, "RPBE": 0.99}, {"member": "ε-TaN(10-11)", "rev-vdW-DF2": 0.01, "r²SCAN+rVV10": 0.02, "optB88-vdW": 0.01, "RPBE": 0.01}, {"member": "η₂-CuAl(001)", "rev-vdW-DF2": 0.25, "r²SCAN+rVV10": 0.27, "optB88-vdW": 0.19, "RPBE": 0.26}, {"member": "θ-CuAl₂(001)", "rev-vdW-DF2": 0.34, "r²SCAN+rVV10": 0.44, "optB88-vdW": 0.27, "RPBE": 0.33}, {"member": "θ-CuAl₂(101)", "rev-vdW-DF2": 0.37, "r²SCAN+rVV10": 0.42, "optB88-vdW": 0.33, "RPBE": 0.33}], "agreement": {"margin": 0.05, "all methods but RPBE": {"on_each_member's_sign": {"agree": 52, "disagree": 0, "too_close_to_tell": 11}, "on_each_pair's_order": {"agree": 1597, "disagree": 26, "too_close_to_tell": 330}}, "all methods": {"on_each_member's_sign": {"agree": 52, "disagree": 0, "too_close_to_tell": 11}, "on_each_pair's_order": {"agree": 1519, "disagree": 90, "too_close_to_tell": 344}}, "r²SCAN+rVV10 against rev-vdW-DF2": {"on_each_member's_sign": {"agree": 53, "disagree": 0, "too_close_to_tell": 10}, "on_each_pair's_order": {"agree": 1649, "disagree": 15, "too_close_to_tell": 289}, "mean_difference": 0.00333, "mean_absolute_difference_as_percent_of_the_mean_size": 10.4, "mean_absolute_difference_in_changes_between_members_as_percent_of_their_mean_size": 18.7}, "optB88-vdW against rev-vdW-DF2": {"on_each_member's_sign": {"agree": 52, "disagree": 0, "too_close_to_tell": 11}, "on_each_pair's_order": {"agree": 1675, "disagree": 3, "too_close_to_tell": 275}, "mean_difference": -0.0221, "mean_absolute_difference_as_percent_of_the_mean_size": 8.5, "mean_absolute_difference_in_changes_between_members_as_percent_of_their_mean_size": 11.7}, "RPBE against rev-vdW-DF2": {"on_each_member's_sign": {"agree": 54, "disagree": 0, "too_close_to_tell": 9}, "on_each_pair's_order": {"agree": 1624, "disagree": 35, "too_close_to_tell": 294}, "mean_difference": 0.0581, "mean_absolute_difference_as_percent_of_the_mean_size": 20.9, "mean_absolute_difference_in_changes_between_members_as_percent_of_their_mean_size": 34.3}}}]}